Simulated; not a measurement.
{"formula": "Th3P4", "space_group": "I-43d", "property": "lattice thermal conductivity", "of": {"temperature_K": 600}, "method": {"name": "the phonons' Boltzmann equation with three-phonon, four-phonon and isotope scattering, and wave-like tunnelling between branches, on forces from r²SCAN", "program": "The DFT code, phono3py 4.13 and FourPhonon 1.3, with our own scripts for the force constants", "known_error": "In our test of r²SCAN near 300 K on 44 crystals that are bonded in three dimensions, it lay typically 13% above single crystals' measured values and 50% above polycrystals', and one in ten was off by a factor of 2."}, "notes": ["The conductivity is a mean over directions, for the perfect lattice as it is at 0 K, whether or not that survives to this temperature.", "The force constants were fitted to the forces in 56 randomly displaced supercells, with Born charges found by perturbation theory with r²SCAN.", "The strongest bonds set the cubic forces' share, which says little of a loosely held atom.", "The carriers' medians are weighted by the heat that each mode carries, and that of the free path needn't be the product of the other two. These medians follow whichever modes still carry the heat, so more scattering can raise them.", "Branches are counted from the lowest at each wavevector.", "The phonons' mesh has 729 wavevectors, and a listed mode's share of the heat is that of all its equivalent wavevectors together. The modes nearest Γ also stand for the longer waves that the mesh misses, so their shares, and those of the lowest frequencies, depend on the mesh.", "Tunnelling between branches is in the conductivity, and is left out of the shares of the heat and of the medians.", "Wavevectors q are in the reciprocal axes of the conventional cell.", "The vibrations are calculated without spin–orbit coupling, which can shift them with such heavy atoms.", "The remaining notes are on the crystal's structure and ground state.", "With spin–orbit coupling a gap in r²SCAN is usually too narrow, so it needn't be nearer the real one than the gap without."], "structure": {"cell": {"a": 8.674}, "sites": [["Th", "12a", 0.375, 0, 0.25], ["P", "16c", 0.078, 0.078, 0.078]], "relaxed_in": "r²SCAN", "starting_structure": "a measured one from the Crystallography Open Database"}, "values": {"conductivity_W_per_m_K": 2.2, "isotopically_pure_conductivity_W_per_m_K": 2.2, "conductivity_in_100_nm_grains_W_per_m_K": 1.7, "frequency_below_which_heat_is_carried_in_100_nm_grains_cm-1": {"50%": 61, "90%": 118}, "percent_of_heat_by_the_lowest_three_branches_in_100_nm_grains": 56, "lattice_thermal_diffusivity_mm2_per_s": 1.3, "isochoric_heat_capacity_MJ_per_m3_K": 1.74, "heat_carriers": {"median_free_path_nm": 17, "median_speed_km_per_s": 2.2, "median_lifetime_ps": 8.7, "percent_of_heat_capacity_that_carries_half_the_heat": 1.5}, "frequency_below_which_heat_is_carried_cm-1": {"50%": 55, "90%": 113}, "percent_of_heat_by_frequency_cm-1": {"0 to 20": 8, "20 to 40": 20, "40 to 60": 26, "60 to 80": 12, "80 to 100": 10, "100 to 120": 17, "120 to 140": 2, "over 140": 4}, "percent_of_heat_by_branch": {"1": 21, "2": 18, "3": 25, "4": 2, "5": 0, "6": 1, "7 to 42": 34}, "modes_that_carry_the_most_heat": [{"branch": 3, "at": "q = (1/9, 1/9, 0)", "equivalent_wavevectors": 12, "frequency_cm-1": 28, "speed_km_per_s": 4.6, "lifetime_ps": 22, "percent_of_heat": 8.9}, {"branch": 3, "at": "q = (2/9, 1/9, 1/9)", "equivalent_wavevectors": 24, "frequency_cm-1": 48, "speed_km_per_s": 4.3, "lifetime_ps": 11, "percent_of_heat": 5.7}, {"branch": 1, "at": "q = (1/9, 1/9, 0)", "equivalent_wavevectors": 12, "frequency_cm-1": 16, "speed_km_per_s": 2.6, "lifetime_ps": 41, "percent_of_heat": 5.1}, {"branch": 2, "at": "q = (1/9, 1/9, 0)", "equivalent_wavevectors": 12, "frequency_cm-1": 16, "speed_km_per_s": 2.6, "lifetime_ps": 24, "percent_of_heat": 3.2}, {"branch": 3, "at": "q = (1/3, 1/9, 0)", "equivalent_wavevectors": 24, "frequency_cm-1": 61, "speed_km_per_s": 3.7, "lifetime_ps": 7.6, "percent_of_heat": 2.8}, {"branch": 1, "at": "q = (2/9, 1/9, 1/9)", "equivalent_wavevectors": 24, "frequency_cm-1": 27, "speed_km_per_s": 2.5, "lifetime_ps": 12, "percent_of_heat": 2.1}, {"branch": 3, "at": "q = (1/3, 2/9, 1/9)", "equivalent_wavevectors": 48, "frequency_cm-1": 69, "speed_km_per_s": 2.6, "lifetime_ps": 6.1, "percent_of_heat": 2.0}, {"branch": 3, "at": "q = (2/9, 2/9, 0)", "equivalent_wavevectors": 12, "frequency_cm-1": 55, "speed_km_per_s": 4.1, "lifetime_ps": 8.9, "percent_of_heat": 2.0}], "heat_capacity_weighted_anharmonic_linewidth_percent_of_frequency": 2.4, "cubic_forces_at_classical_thermal_displacements_percent_of_harmonic": 20, "four_phonon_percent_of_heat_carrying_phonons_scattering": 8, "tunnelling_percent_of_conductivity": 10}, "ground_state": {"method": "r²SCAN", "program": "dft", "energy_above_hull_meV_per_atom": 0, "magnetic_order": "none"}, "notes_on_the_results": {"notes": ["The conductivity would be 9% higher without four-phonon scattering, and 1% lower in the relaxation-time approximation.", "Our own correction for the longest sound waves, which phono3py's mesh samples poorly, gives 9% of the conductivity.", "The grains' walls are taken to scatter every phonon. The conductivity in grains includes 0.21 W/(m K) of tunnelling, which was calculated again with the walls' scattering added to the modes' widths.", "Tunnelling isn't calculated again for the mean values without four-phonon scattering and with one isotope of each element, but is held at 0.21 W/(m K).", "By the fitted force constants, the lowest optical mode at Γ is 78 cm⁻¹, with 99% of its kinetic energy on Th; and the lowest mode of the waves that double the cell, at N, is 59 cm⁻¹, moving the atoms mostly across the wavevector, with 92% of its kinetic energy on Th. A mode can be low because its atoms are heavy, so these shares needn't show which atom is held most loosely.", "A separate calculation of its harmonic spectrum, by frozen waves, found no imaginary mode at its own wavevectors.", "The remaining notes are on the crystal's structure and ground state.", "At its size, the gap in r²SCAN is typically 20 to 40% too narrow, by our tests, and can be under half the real one."]}, "run_times": {"this_property": ["Drawing of randomly displaced supercells: 1 s on 4 vCPUs (AMD EPYC).", "r²SCAN single point, 60 runs: from 11 s (42 atoms, 2×2×2 k-mesh) to 38 s (70 atoms, 12 k-points) on 16 vCPUs (AMD EPYC), summing to 20 min.", "r²SCAN DFPT permittivity and Born charges with their ground state (14 atoms, 5×5×5 k-mesh, further k-points of its own for the field's response): 24 s on 16 vCPUs (AMD EPYC).", "phono3py and FourPhonon, phonon Boltzmann transport with three-phonon scattering and randomly sampled four-phonon processes, after a fit of force constants to given forces (14 atoms, 729 three-phonon q-points): 99 s on 16 vCPUs (AMD EPYC).", "Together these used 6.0 vCPU-hours."]}}